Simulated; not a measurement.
{"formula": "SrLaTeSe", "space_group": "R3m", "property": "orbital make-up of the electronic states", "method": {"name": "r²SCAN+rVV10, with Löwdin's projections of the states", "program": "our DFT code", "known_error": "In our tests on 61 crystals, our DFT code and VASP agreed within 0.05 eV on a centre and 1 point on a share nine times in ten, but another choice of orbitals often changes a share by 10 to 60% of itself, and typically moves a centre by 0.1 eV, or by 0.3 for an early metal's d and 0.7 for a metal's p."}, "notes": ["Our DFT code projects the states on free atoms' orbitals, made orthogonal by Löwdin's method, and our own script averages over energy, so counts and shares are approximate.", "A shell's centre is the mean energy of the middle 80% of its filled states, over all its element's atoms, and its marks are the means around their 10% and 90% points. Its count includes its share of the bonds, so a formally empty shell has one too.", "Energies are from the Fermi level, and states are counted down to −12 eV, or −17 for La 5d, Te 5s, Te 5p and Se 4p. A shell may have gaps between its marks, so its centre is a mean and needn't be a level. Weight in a distant band can pull a mark far out, and the centre too.", "Densities of states are of both spins, and are converged to about 5%, except beside narrow peaks and in dips. Those at the Fermi level are averaged over about 0.1 eV, so beside a steep edge they take in its tail.", "The rest of the states lies in shells that aren't named, such as most elements' outer s, or in no orbital, as between the atoms. Most metals' empty p shells aren't projected on, so their neighbours' counts and shares take in part of that weight.", "The empty d shell of Sr is projected on for the shares, and not for the counts.", "The d shells of Sr and La are wide enough to take in part of the neighbours' states, so their weight in the filled states and at the Fermi level can be too high.", "The f shell of La is empty in the free atom, so its count is mixed in from other states, and its weight in the filled states and at the Fermi level depends much on the projection.", "These states are calculated without spin–orbit coupling, which would split Se 4p and Te 5p."], "structure": {"cell": {"a": 4.446, "c": 22.363}, "sites": [["Sr", "3a", 0, 0, 0], ["La", "3a", 0, 0, 0.4878], ["Te", "3a", 0, 0, 0.2425], ["Se", "3a", 0, 0, 0.7445]], "relaxed_in": "r²SCAN+rVV10", "starting_structure": "a calculated one from the Alexandria database"}, "values": {"filled_shells": {"La 5d": {"electrons_per_atom": 2.2, "centre_eV": null, "lower_mark_eV": null, "upper_mark_eV": -0.2}, "La 4f": {"electrons_per_atom": 0.2, "centre_eV": -2.6, "lower_mark_eV": -4.4, "upper_mark_eV": -0.1}, "Te 5s": {"electrons_per_atom": 1.7, "centre_eV": -12.09, "lower_mark_eV": -12.2, "upper_mark_eV": -12.0}, "Te 5p": {"electrons_per_atom": 4.8, "centre_eV": -3.71, "lower_mark_eV": -4.8, "upper_mark_eV": -3.0}, "Se 4p": {"electrons_per_atom": 4.9, "centre_eV": -4.3, "lower_mark_eV": -5.0, "upper_mark_eV": -3.5}}, "states_at_the_fermi_level_per_eV_per_atom": 0.48, "mean_states_per_eV_per_atom_in_ranges_from_the_fermi_level": {"−1.5 to 0 eV": 0.17, "−0.3 to 0 eV": 0.42, "0 to 0.3 eV": 0.49, "0 to 1.5 eV": 2.2}, "shares_at_the_fermi_level_percent": {"La 5d": 60, "Sr 4d": 19, "La 4f": 9, "Te 5p": 4, "Se 4p": 3, "the rest": 5}, "states_at_the_fermi_level_per_eV_per_atom_of_its_element": {"Sr 4d": 0.35, "La 5d": 1.14, "La 4f": 0.18, "Te 5s": 0.003, "Te 5p": 0.072, "Se 4p": 0.061}}, "ground_state": {"method": "r²SCAN+rVV10", "program": "our DFT code", "energy_above_hull_meV_per_atom": 79, "magnetic_order": "none"}, "notes_on_the_results": {"notes": ["Part of La 5d lies far down, among the s bands, which pull its lower mark down to −9.1 eV, and can pull its centre too, which comes out at −3.22 eV, so neither is given as a value.", "Within 1.5 eV of the Fermi level the density of states, per eV and atom and averaged over about 0.1 eV, is highest (7.31) at +1.35 eV. Unaveraged, it is under 0.002, as in a gap or a very light band, from about −2.52 to −1.07 eV."]}, "run_times": {"this_property": ["Our DFT code, r²SCAN+rVV10 single point with density of states, 2 runs (4 atoms, 9×9×9 k-mesh, 17×17×17 k-mesh for the density of states): 19 to 20 s each on 16 vCPUs (AMD EPYC).", "Of these, the runs added for the analysis of the shells (methods run: r²SCAN+rVV10) used 5.3 vCPU-minutes.", "Of these, the runs added for the analysis of the Fermi level (methods run: r²SCAN+rVV10) used 5.1 vCPU-minutes.", "A calculation may also rest on runs that weren't added for it."]}}